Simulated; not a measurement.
{"formula": "KNa2Ag2Br5", "space_group": "C2/m", "property": "electric field gradients and quadrupole couplings", "method": {"name": "r²SCAN+rVV10", "program": "dft", "known_error": "In our tests on 74 crystals, 83 quadrupole couplings of various elements lay typically 10% from the measured ones, and within 25% four times in five, though small ones can be far off."}, "notes": ["The gradients are for atoms at rest. Vzz is the tensor's principal value of largest size. A coupling is the size of eQVzz/h, for the isotope's tabulated quadrupole moment Q (Stone, IAEA, INDC(NDS)-0833, 2021). A site's number counts its element's sites in the structure's order.", "The remaining notes are on the crystal's structure and ground state.", "r²SCAN+rVV10 puts Cu's and Ag's filled d levels too high, so such a compound's gap is typically 1 to 2 eV too narrow, and can close."], "caution": "Some of these results are doubtful; see the notes after them.", "structure": {"cell": {"a": 13.799, "b": 4.195, "c": 10.4, "beta": 119.04}, "sites": [["K", "2a", 0, 0, 0], ["Na", "4i", 0.4052, 0, 0.6006], ["Ag", "4i", 0.203, 0, 0.7921], ["Br", "2c", 0, 0, 0.5], ["Br", "4i", 0.2078, 0, 0.3124], ["Br", "4i", 0.3857, 0, 0.1119]], "relaxed_in": "r²SCAN+rVV10", "starting_structure": "a calculated one, made by putting other elements into a structure from the Materials Project or the Crystallography Open Database and relaxing it with the learned potential PET-OMat"}, "values": {"sites": {"K": {"Vzz_1e21_V_per_m2": 0.87, "asymmetry": 0.13, "isotope": "39K", "quadrupole_coupling_size_MHz": 1.27, "highest_NQR_line_MHz": 0.638}, "Na": {"Vzz_1e21_V_per_m2": -0.102, "asymmetry": 0.84, "isotope": "23Na", "quadrupole_coupling_size_MHz": 0.256, "highest_NQR_line_MHz": 0.143}, "Ag": {"Vzz_1e21_V_per_m2": 3.16, "asymmetry": 0.36}, "Br1": {"Vzz_1e21_V_per_m2": 7.81, "asymmetry": 0.0, "Vzz_axis": "towards a neighbouring Ag", "isotope": "79Br", "quadrupole_coupling_size_MHz": 58.3, "highest_NQR_line_MHz": 29.1}, "Br2": {"Vzz_1e21_V_per_m2": -7.67, "asymmetry": 0.59, "Vzz_axis": "along its bonds to K and Na", "isotope": "79Br", "quadrupole_coupling_size_MHz": 57.2, "highest_NQR_line_MHz": 30.2}, "Br3": {"Vzz_1e21_V_per_m2": -2.7, "asymmetry": 0.21, "Vzz_axis": "at 67° to its shortest bond (to Ag)", "isotope": "79Br", "quadrupole_coupling_size_MHz": 20.1, "highest_NQR_line_MHz": 10.1}}}, "ground_state": {"method": "r²SCAN+rVV10", "program": "dft", "energy_above_hull_meV_per_atom": 26, "magnetic_order": "none"}, "notes_on_the_results": {"notes": ["By Löwdin's projections, Br1's p orbital along the axis of Vzz holds 1.87 electrons, and the two across it 1.92 each on average; Br2's p orbital along the axis of Vzz holds 1.93 electrons, and the two across it 1.88 each on average; Br3's p orbital along the axis of Vzz holds 1.90 electrons, and the two across it 1.88 each on average. These counts move charge from anions to cations, so they compare only between sites with like neighbours, and to about 0.03 electron. In our tests an imbalance of under 0.2 electron followed the gradient poorly.", "Where the asymmetry is near 1, Vzz's sign and axis say little."]}, "run_times": {"this_property": ["r²SCAN+rVV10 single point with electric field gradients (10 atoms, 144 k-points): 40 s on 4 vCPUs (Intel Xeon).", "r²SCAN+rVV10 single point (10 atoms, 144 k-points): 45 s on 4 vCPUs (Intel Xeon).", "Together these used 5.7 vCPU-minutes."]}}